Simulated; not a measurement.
{"formula": "BaSr2O3", "space_group": "P-3m1", "property": "surface energy and band edges", "of": {"face": "(1 0 -1 0)", "termination": "O (out of SrO), with Sr (out of SrO) at 1.08 Å and BaO at 2.15 Å beneath it as cut"}, "method": {"name": "r²SCAN on a slab, with HSE06 for the band edges that are marked so", "program": "dft", "known_error": "In our tests on ten faces, ionisation energies were on average 0.4 eV off in HSE06 and 0.8 in r²SCAN, and up to 1.1 and 1.7 too low (MgO), and seven faces' affinities 0.3 and 0.4 eV off on average, and up to 0.9 and 1.2; the surface energy is untested."}, "notes": ["The band edges are the crystal's own, and leave out the face's states in the gap.", "The cut isn't flat, but goes round some atoms.", "The cut breaks 11.7 Ba–O (2.72 Å) and 11.7 Sr–O (2.61 Å) bonds per nm², for the two new faces together.", "The slab is bare and stoichiometric. A learned potential (PET-OMat) chose its cut and starting positions, from which r²SCAN relaxed it, with its middle held. A reconstruction may have been missed.", "The remaining notes are on the crystal's structure and ground state.", "The gap in r²SCAN is typically 20 to 30% too narrow, by our tests."], "values": {"surface_energy_J_per_m2": 1.09, "ionisation_energy_eV": 4.79, "electron_affinity_eV": 1.61, "ionisation_energy_hse06_eV": 5.48, "electron_affinity_hse06_eV": 1.32, "gap_at_face_eV": 2.31, "filled_surface_states_above_valence_top_eV": 0.33, "empty_surface_states_below_conduction_bottom_eV": 0.54, "tensile_surface_stress_averaged_over_directions_N_per_m": 0.0, "outer_atoms_move_out_from_slab_middle_A": {"O": -0.47}}, "structure": {"cell": {"a": 3.731, "c": 9.195}, "sites": [["Ba", "1a", 0, 0, 0], ["Sr", "2d", "1/3", "2/3", 0.3404], ["O", "1b", 0, 0, 0.5], ["O", "2d", "1/3", "2/3", 0.8189]], "relaxed_in": "r²SCAN", "starting_structure": "a calculated one from the Open Quantum Materials Database", "slab": {"atoms": 42, "thickness_A": 22.6, "surface_cell": {"a": 3.73, "b": 9.19, "gamma": 90.0}}}, "ground_state": {"method": "r²SCAN", "program": "dft", "energy_above_hull_meV_per_atom": 20, "magnetic_order": "none"}, "notes_on_the_results": {"notes": ["Another cut of this face gives 0.99 J/m²."]}, "run_times": {"this_property": ["The learned potential PET-OMat, first guess at the structure, which DFT may not use (6 atoms): 8 s on 4 vCPUs (Intel Xeon).", "The learned potential PET-OMat, screening and relaxations of candidate slabs, 3 runs (at most 128 atoms): from 42 s (1 face) to 2.9 min (14 faces) on 16 vCPUs, summing to 4.4 min.", "r²SCAN relaxation in a fixed cell (30 atoms, 10 k-points, cell with vacuum, 4 steps): 29 s on 4 vCPUs (AMD EPYC 9R45).", "r²SCAN relaxation in a fixed cell, 7 runs (cell with vacuum): from 17 s (30 atoms, 10 k-points, 6 steps) to 59 s (84 atoms, 6 k-points, 7 steps) on 16 vCPUs (AMD EPYC), summing to 3.9 min.", "r²SCAN single point, 7 runs: from 5 s (6 atoms, 120 k-points) to 1.8 min (30 atoms, 12 k-points, cell with vacuum) on 4 vCPUs, summing to 3.5 min.", "r²SCAN single point, 8 runs (cell with vacuum): from 15 s (30 atoms, 18 k-points) to 48 s (84 atoms, 9 k-points) on 16 vCPUs (AMD EPYC), summing to 3.9 min.", "r²SCAN single point (60 atoms, 9 k-points, cell with vacuum): 3 s on one H100 GPU.", "r²SCAN single point with band energies, 4 runs (cell with vacuum): from 43 s (42 atoms, 18 k-points, bands at 21 k-points) to 95 s (84 atoms, 9 k-points, bands at 17 k-points) on 16 vCPUs (AMD EPYC), summing to 4.7 min.", "r²SCAN single point with band energies, 2 runs (6 atoms, bands at 1 k-point): 6 s (50 k-points) and 6 s (72 k-points) on 4 vCPUs (AMD EPYC).", "HSE06 single point with band energies (6 atoms, 50 k-points, bands at 1 k-point): 6 s on 16 vCPUs (AMD EPYC).", "HSE06 single point, 4 runs (cell with vacuum): from 8.1 min (30 atoms, 8 k-points) to 1.9 h (60 atoms, 4 k-points) on 16 vCPUs (AMD EPYC), summing to 2.8 h.", "Together these used 50 vCPU-hours and 3 s of an H100.", "These runs were for 4 cuts of its faces together."]}}